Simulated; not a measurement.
{"formula": "BaAg4Zn2", "space_group": "I4/mmm", "property": "electric field gradients and quadrupole couplings", "method": {"name": "r²SCAN", "program": "dft", "known_error": "In our tests on 74 crystals, 83 quadrupole couplings of various elements lay typically 10% from the measured ones, and within 25% four times in five, though small ones can be far off."}, "notes": ["The gradients are for atoms at rest. Vzz is the tensor's principal value of largest size. A coupling is the size of eQVzz/h, for the isotope's tabulated quadrupole moment Q (Stone, IAEA, INDC(NDS)-0833, 2021)."], "caution": "Some of these results are doubtful; see the notes after them.", "structure": {"cell": {"a": 7.21, "c": 5.464}, "sites": [["Ba", "2a", 0, 0, 0], ["Ag", "8h", 0.3061, 0.3061, 0], ["Zn", "4d", 0, 0.5, 0.25]], "relaxed_in": "r²SCAN", "starting_structure": "a calculated one from the Alexandria database"}, "values": {"sites": {"Ba": {"Vzz_1e21_V_per_m2": -3.82, "asymmetry": 0.0, "isotope": "137Ba", "quadrupole_coupling_size_MHz": 21.8, "highest_NQR_line_MHz": 10.9}, "Ag": {"Vzz_1e21_V_per_m2": 7.24, "asymmetry": 0.84}, "Zn": {"Vzz_1e21_V_per_m2": 0.38, "asymmetry": 0.0, "Vzz_axis": "along c (towards a neighbouring Zn)", "isotope": "67Zn", "quadrupole_coupling_size_MHz": 1.11, "highest_NQR_line_MHz": 0.332}}}, "ground_state": {"method": "r²SCAN", "program": "dft", "energy_above_hull_meV_per_atom": 86, "magnetic_order": "none"}, "notes_on_the_results": {"notes": ["At Ba and Ag, a coarser mesh of k-points may change the gradient by up to a quarter, or by 0.04 × 10²¹ V/m² where it is small.", "Where the asymmetry is near 1, Vzz's sign and axis say little."]}, "run_times": {"this_property": ["r²SCAN single point with electric field gradients (7 atoms, 2,916 k-points): 15 s on 16 vCPUs (AMD EPYC).", "r²SCAN single point with electric field gradients (7 atoms, 1,372 k-points): 20 s on 4 vCPUs (AMD EPYC).", "Together these used 5.3 vCPU-minutes."]}}